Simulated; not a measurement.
{"formula": "CsBe2MoF8", "space_group": "R-3", "property": "effective masses", "method": {"name": "r²SCAN+U without spin–orbit coupling or phonons, as the bare bands' conductivity masses, averaged over each edge's carriers at 300 K", "program": "The DFT code and BoltzTraP2 26.3.1"}, "notes": ["A carrier's mass is the harmonic mean over directions.", "The distance to the next band is the least at one k-point, among the states within 0.1 eV of the edge.", "A density-of-states mass is that of one band with both spins which would hold as many carriers.", "The moments are held in their order, which a real crystal may have lost at 300 K. Another order, even of nearly the same energy, can halve or double a heavy mass.", "Values are capped at 50 mₑ. A heavier mass is only rough, and the interpolation's noise can make it far too light.", "These masses can depend strongly on the U, and with the same U two codes differed by a quarter in one of our tests. Real carriers in such a crystal may hop as small polarons, which are left out.", "Coordinates of k are in the reciprocal axes of the conventional cell.", "The remaining notes are on the crystal's structure and ground state.", "The gap in r²SCAN+U may be too narrow, but a U on Mo or W can also open a gap in a crystal that is really a metal.", "r²SCAN+U can choose the wrong magnetic order, or give one to a crystal that really has none."], "caution": "Some of these results are doubtful; see the notes after them.", "structure": {"cell": {"a": 4.957, "c": 26.008}, "sites": [["Cs", "3a", 0, 0, 0], ["Be", "6c", 0, 0, 0.2361], ["Mo", "3b", 0, 0, 0.5], ["F", "6c", 0, 0, 0.2931], ["F", "18f", 0.0255, 0.3851, 0.8805]], "relaxed_in": "r²SCAN+U (U = 2.7 eV on Mo)", "starting_structure": "a calculated one from the Alexandria database"}, "values": {"electron_mass_mₑ": "over 50", "electron_masses_by_direction_mₑ": {"in the ab plane": 46, "along c": "over 50"}, "electron_density_of_states_mass_mₑ": 30, "effective_density_of_conduction_states_at_300_K_per_cm3": 4.2e+21, "conduction_bottom_at": "zone-boundary point k = (0, 0.5, 1)", "distance_to_the_next_conduction_band_of_its_spin_eV": 0.0, "distance_to_the_conduction_bottom_of_the_other_spin_eV": 0.14, "hole_mass_mₑ": "over 50", "hole_masses_by_direction_mₑ": {"in the ab plane": "over 50", "along c": "over 50"}, "hole_density_of_states_mass_mₑ": 23, "effective_density_of_valence_states_at_300_K_per_cm3": 2.8e+21, "valence_top_at": "zone-boundary point k = (0, 0, 1.5)", "distance_to_the_next_valence_band_of_its_spin_eV": 0.14, "distance_to_the_valence_top_of_the_other_spin_eV": 2.01}, "ground_state": {"method": "r²SCAN+U", "program": "dft", "energy_above_hull_meV_per_atom": 3, "magnetic_order": "ferromagnetic", "kind_of_order_is_decided_in_this_method": false}, "notes_on_the_results": {"notes": ["Electrons, whose edge lies at the zone-boundary point k = (0, 0.5, 1): 46.2 mₑ in the ab plane and 3400 along c, with a harmonic mean of 69. Their density-of-states mass, that of one band with both spins which would hold as many carriers as all their valleys do, is 30.2 mₑ. At the edge's own wavevector, the next band of its spin lies 0.03 eV higher. Among the states within 0.1 eV of the edge, that vertical distance falls to zero. The other spin's edge lies about 0.14 eV higher.", "Holes, whose edge lies at the zone-boundary point k = (0, 0, 1.5): 160 mₑ in the ab plane and 680 along c, with a harmonic mean of 220. Their density-of-states mass, that of one band with both spins which would hold as many carriers as all their valleys do, is 23.3 mₑ. At the edge's own wavevector, the next band of its spin lies 0.17 eV lower. Among the states within 0.1 eV of the edge, that vertical distance falls to about 0.14 eV. The other spin's edge lies about 2.01 eV lower.", "The remaining notes are on the crystal's structure and ground state.", "The magnetic order is undecided, since the lowest states are too close to rank with confidence."], "on_the_method": {"known_error": "We have no test on magnets or on bands as narrow as its electrons' and holes', whose masses depend strongly on the functional and the U, and whose real carriers often hop as small polarons."}}, "run_times": {"this_property": ["r²SCAN+U single point with band energies, 5 runs (12 atoms, 256 k-points, spin-polarised): from 9 s (bands at 40 k-points) to 24 s (bands at 320 k-points) on 16 vCPUs, summing to 83 s.", "BoltzTraP2, band interpolation and Boltzmann transport (12 atoms, 8 bands, 58 irreducible k-points): 5 s on 4 vCPUs (AMD EPYC).", "Together these used 22 vCPU-minutes."]}}